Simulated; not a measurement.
{"formula": "Mg14TiZn", "space_group": "P-6m2", "property": "electric field gradients and quadrupole couplings", "method": {"name": "r²SCAN", "program": "dft", "known_error": "In our tests on 74 crystals, none a known magnet or with a U, 83 quadrupole couplings lay typically 10% from the measured ones, but small ones can be far off, and in four salts with nearly degenerate d orbitals Fe's Mössbauer splittings were mostly 1.6 to 3 times too large."}, "notes": ["The gradients are those of the magnetic state, whose order, uneven filling of the orbitals or slight distortion can give a site a gradient or an asymmetry that the structure's symmetry forbids.", "The remaining notes are on the crystal's structure and ground state.", "r²SCAN can give a metal moments that are too large, or that the real one lacks, and can choose the wrong order."], "caution": "Some of these results are doubtful; see the notes after them.", "values": {"sites": null}, "structure": {"cell": {"a": 6.293, "c": 10.029}, "sites": [["Mg", "2g", 0, 0, 0.245], ["Mg", "3j", 0.8305, 0.1695, 0], ["Mg", "3k", 0.8349, 0.1651, 0.5], ["Mg", "6n", 0.4951, 0.5049, 0.2529], ["Ti", "1c", "1/3", "2/3", 0], ["Zn", "1d", "1/3", "2/3", 0.5]], "relaxed_in": "r²SCAN", "starting_structure": "a calculated one from the Alexandria database"}, "ground_state": {"method": "r²SCAN", "program": "dft", "energy_above_hull_meV_per_atom": 70, "magnetic_order": "antiferromagnetic"}, "notes_on_the_results": {"notes": ["The gradients are for atoms at rest. Vzz is the tensor's principal value of largest size, in 10²¹ V/m², and η its asymmetry. C_Q is the size of eQVzz/h, for ⁶⁷Zn, which has spin 5/2 and Q = +122 mb (Stone, IAEA, INDC(NDS)-0833, 2021). A site's number counts its element's sites in the structure's order. None is given as a value, since a gradient at Zn didn't settle.", "The gradient at Zn didn't settle, since its Vzz of about −0.36 changes by 0.17 on a coarser mesh of k-points.", "Vzz at other sites: Mg1 −0.15, Mg2 −1.16 to −1.06, Mg3 −0.37, Mg4 −0.56 to −0.52, Ti −0.73.", "At another element's site that isn't called unsure, a coarser mesh of k-points may change the gradient by up to a quarter, or by 0.04 × 10²¹ V/m² where it is small.", "The remaining notes are on the crystal's structure and ground state.", "A non-collinear magnetic order, of which none was calculated, is likely to be lower.", "In its magnetic order, a distortion strains the crystal by up to 0.3% and shifts atoms by up to 0.01 Å, which is averaged out in the structure that is given."]}, "run_times": {"this_property": ["r²SCAN single point with electric field gradients, 2 runs (32 atoms, spin-polarised): 2.7 min (80 k-points) and 6.4 min (160 k-points) on 16 vCPUs (Intel Xeon)."]}}